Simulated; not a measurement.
{"formula": "ZnSnAsP", "space_group": "I2_12_12_1", "property": "point defect", "of": {"defect": "Al on Sn's site"}, "method": {"name": "HSE06 supercell at one k-point, with the atoms held where r²SCAN left them after a search in PBEsol, and corrected for its size", "program": "VASP 6.6.1, with our DFT code for the band gap and the permittivities, and pydefect 0.10.1 for the correction", "known_error": "Only two deep acceptors' levels were checked, which were 0.06 and 0.13 eV deeper than measured."}, "notes": ["Charges from +1 to −1 were calculated, in a supercell of 48 atoms whose images lie 10.8 Å apart. There, at one mean-value k-point, away from Γ, VASP relaxed ten defect structures with PBEsol, and then, with r²SCAN, the best at each charge that the defect held. A relaxation stops, often at its first step in the second functional, once it is predicted to gain under 4 meV more in the first or 8 meV in the second, and that gain is counted. One that runs out of steps may have up to 50 meV left. The size correction (after Kumagai and Oba) uses a static permittivity of 14.1 to 14.3 by axis.", "Only the nearest neighbours are listed, so longer bonds may be left out.", "A shallow level's depth isn't the hybrid's own, since the model takes its mass and permittivity from the study in r²SCAN."], "caution": "Some of these results are doubtful; see the notes after them.", "values": {"host_band_gap_eV": 1.14, "stable_charges": [0, -1], "transition_levels": [{"charges": "0/-1", "above_valence_band_eV": 0.02, "below_conduction_band_eV": 1.12, "kind": "shallow acceptor"}]}, "structure": {"cell": {"a": 5.737, "b": 5.766, "c": 11.557}, "sites": [["Zn", "4c", 0, 0.25, 0.1164], ["Sn", "4c", 0, 0.25, 0.6236], ["As", "4a", 0.779, 0, 0.25], ["P", "4b", 0.25, 0.0169, 0]], "relaxed_in": "r²SCAN", "starting_structure": "a calculated one, made by putting other elements into a structure from the Materials Project or the Crystallography Open Database and relaxing it with the learned potential PET-OMat"}, "ground_state": {"method": "r²SCAN", "program": "our DFT code", "energy_above_hull_meV_per_atom": 5, "magnetic_order": "none"}, "notes_on_the_results": {"notes": ["VASP then ran HSE06 on two of the defect's structures and on the perfect cell, with the atoms held. Those are the states that were stable in r²SCAN or might become so, and the hybrid hasn't tested any other charge. The valence-band top is the perfect cell's highest level, moved by r²SCAN's step from its k-point to the true top, and the gap of 1.1 eV is HSE06's by our DFT code. These values leave out spin–orbit coupling, which narrows the ground state's gap by 0.06 eV.", "As the Fermi level rises through the gap, the defect's charge goes from 0 to −1. (0/−1) is shallow: no deeper state of its hole was found, and a hydrogen-like model with a calculated band mass of 0.3 free-electron masses binds it by roughly 0.021 eV. No positive state was found to be stable in the gap.", "Counting from the valence-band top, the study from r²SCAN's energies, in the same gap, has (0/−1) shallow, about 0.021 eV from the valence-band top by a hydrogen-like model.", "At a charge of −1, it has 2 P at 2.39 Å and 2 As at 2.46 Å, where Sn had 2 P at 2.54 Å and 2 As at 2.60 Å.", "In HSE06 some of the charge is in a band at a charge of 0, so that state is left out.", "These further numbers aren't settled. A state at a charge of 0 isn't counted, since some of the charge is in a band. If it is counted, then by HSE06's own states, at 0 and −1, (0/−1) lies 0.12 eV above the valence-band top. The energy of so spread a hole depends on the cell. At its one k-point, the perfect crystal's highest filled level lies 0.15 eV below the valence-band top, and the hole gains up to 0.11 eV by exchange with itself.", "The remaining notes are on the crystal's structure and ground state.", "At its size, the gap in r²SCAN is typically 20 to 40% too narrow, by our tests, and can be under half the real one."]}, "run_times": {"this_property": ["Our DFT code, r²SCAN single point (8 atoms, 48 k-points): 7 s on 4 vCPUs (AMD EPYC).", "Our DFT code, HSE06 single point with band energies (8 atoms, 75 k-points, bands at 1 k-point): 56 s on 16 vCPUs (AMD EPYC).", "Our DFT code, r²SCAN single point with band energies (8 atoms, 5×5×5 k-mesh, bands at 4 k-points): 12 s on 4 vCPUs (AMD EPYC).", "Our DFT code, r²SCAN DFPT Γ-point phonons, permittivity and Born charges with their ground state (8 atoms, 200 k-points, further k-points of its own for the field's response): 6.9 min on 16 vCPUs (AMD EPYC).", "pydefect, finite-size charge corrections, 10 runs: 2 to 5 s each on 4 vCPUs, summing to 29 s.", "Its runs, timed or not, include those on the perfect crystal, and the semilocal search for the defect's structures."]}}